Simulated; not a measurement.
{"material": "amorphous Y₀.₈Hf₀.₂O₀.₉₇N₀.₄₂ on GaN", "family": "amorphous insulators on GaN and silicon carbide", "design": {"channel": "GaN", "host": "Y", "guest": "Hf", "share": 0.2, "nitrogen": 0.3}, "what": "one cell of amorphous Y₀.₈Hf₀.₂O₀.₉₇N₀.₄₂", "formula": "Hf8Y33N17O40", "method": "Quenched from the melt with the learned potential PET-MAD, which also gave the vibrations, and relaxed with its cell in r²SCAN (our DFT code). The gap with vibrations is from one snapshot, so its difference from the gap at rest is noisy. A gap is at Γ. It passes over one filled level for every 20 anions, and up to as many empty ones that are spread over fewer than ten atoms. The optical permittivity is from r²SCAN in VASP.", "check_against_measurements": {"summary": "Barriers for holes were compared with 18 photoemission values from three groups, mostly of simple oxides on GaN. A change of insulator within one group's values was 0.63 eV off, against 1.03 eV for predicting no change, but among the metal oxides alone it was hardly better than predicting no change. Barriers for electrons failed the same check (1.6 eV off, no better than no change), and oxynitrides, the interface's own dipole and the other properties are unchecked.", "properties": {"barrier for holes": {"bar": "missed, with an error in a change of 0.63 eV, where 0.5 was allowed and predicting no change gives 1.03", "least_change_taken_as_resolved": "0.65 eV"}}, "failed": {"barrier for electrons": "an error in a change of 1.63 eV, against a bar of 0.50 and 1.60 for predicting no change"}}, "known_limit": "Against 12 measured cases on GaN and SiC, ten of this method's conduction edges were within about 0.8 eV, as often high as low. MgO's was about 3 eV too low, and that of an oxide of Al and Ti 1.5 eV too high. So a change in the barrier for electrons between insulators was no better than predicting none.", "caveats": ["By our own rule, a cell is partly crystallised if its cations' strongest Bragg peak is over half a perfect crystal's. Glassy ones have 0.15 to 0.4 of it, and some lie between.", "The hybrid's gaps of these glasses can miss those of real films by about 2 eV either way. Silica's is 9.9 eV against a measured 8.9 (Afanas'ev and Stesmans, 2000), and MgO's barriers on GaN are 2.3 eV for holes and 0.1 for electrons, against a measured 1.2 and 2.8 (Supardan and colleagues, 2019)."], "quench_ps": 13.8, "partly_crystallised": false, "density_g_cm3": 5.794, "optical_permittivity_zz": 4.614, "gap_ev": {"r2scan": 2.646, "hse06": 3.404, "dielectric_dependent_pbe0": 3.877, "dielectric_dependent_pbe0_with_vibrations": 3.746}, "cations": {"Hf": {"anions_around": 5.375, "median_bond_angstrom": 2.097}, "Y": {"anions_around": 5.97, "median_bond_angstrom": 2.303}}, "largest_force_left_ev_angstrom": 0.026, "structure_from_learned_potential": {"lattice_angstrom": [[11.44, 0.0, 0.0], [0.0, 11.44, 0.0], [0.0, 0.0, 11.44]], "sites_fractional": [["O", 0.2455, 0.0668, 0.2901], ["Y", 0.8115, 0.9193, 0.9418], ["N", 0.1308, 0.5419, 0.9719], ["O", 0.3496, 0.3092, 0.0246], ["Y", 0.2121, 0.921, 0.9055], ["Y", 0.0324, 0.8724, 0.1095], ["N", 0.9111, 0.4409, 0.4283], ["Y", 0.5848, 0.2701, 0.418], ["O", 0.688, 0.1756, 0.5677], ["O", 0.5369, 0.6136, 0.8228], ["Y", 0.9696, 0.4451, 0.0001], ["O", 0.8888, 0.014, 0.102], ["Y", 0.695, 0.6389, 0.9737], ["O", 0.587, 0.7207, 0.1119], ["N", 0.1003, 0.7658, 0.5119], ["Hf", 0.9122, 0.6491, 0.226], ["Y", 0.7358, 0.3466, 0.1763], ["Y", 0.8793, 0.0776, 0.2765], ["N", 0.3547, 0.811, 0.3105], ["Y", 0.4089, 0.9951, 0.3605], ["O", 0.7295, 0.7756, 0.8504], ["O", 0.2269, 0.5182, 0.7427], ["Y", 0.8677, 0.2469, 0.5007], ["Hf", 0.9703, 0.1501, 0.0077], ["N", 0.871, 0.1001, 0.8636], ["O", 0.4487, 0.3409, 0.5359], ["O", 0.5539, 0.1714, 0.8253], ["O", 0.218, 0.8362, 0.0817], ["N", 0.9101, 0.3044, 0.6795], ["Y", 0.2131, 0.5688, 0.1513], ["Y", 0.4111, 0.8221, 0.1156], ["N", 0.6048, 0.6677, 0.3517], ["Hf", 0.4453, 0.7073, 0.4215], ["N", 0.1679, 0.3853, 0.238], ["N", 0.0784, 0.6883, 0.2309], ["N", 0.1676, 0.5222, 0.4945], ["O", 0.3985, 0.8358, 0.919], ["O", 0.772, 0.8594, 0.6109], ["O", 0.9826, 0.0701, 0.5648], ["Y", 0.9232, 0.875, 0.4946], ["Y", 0.8254, 0.4856, 0.7126], ["Y", 0.353, 0.6559, 0.8753], ["Hf", 0.2179, 0.6543, 0.6209], ["N", 0.84, 0.7622, 0.1143], ["O", 0.3777, 0.6225, 0.0693], ["N", 0.8564, 0.6927, 0.3923], ["Y", 0.6562, 0.98, 0.5413], ["O", 0.5053, 0.8775, 0.4857], ["Y", 0.3635, 0.8917, 0.645], ["Y", 0.1428, 0.104, 0.4454], ["N", 0.3955, 0.6781, 0.5965], ["O", 0.8633, 0.555, 0.8918], ["O", 0.7723, 0.9571, 0.3825], ["O", 0.6369, 0.2284, 0.0709], ["O", 0.6381, 0.4305, 0.3236], ["O", 0.3184, 0.0447, 0.5326], ["O", 0.6638, 0.3862, 0.7879], ["Y", 0.527, 0.3309, 0.9381], ["Hf", 0.7285, 0.5622, 0.4278], ["O", 0.4038, 0.3635, 0.7897], ["O", 0.325, 0.0316, 0.7787], ["O", 0.0414, 0.2926, 0.9232], ["Hf", 0.0064, 0.6026, 0.4834], ["O", 0.6394, 0.9845, 0.009], ["O", 0.5466, 0.9198, 0.7064], ["Y", 0.1662, 0.8189, 0.3384], ["O", 0.3787, 0.5569, 0.3239], ["Hf", 0.0006, 0.3631, 0.282], ["Y", 0.0429, 0.6729, 0.8383], ["O", 0.8894, 0.4792, 0.1754], ["Y", 0.513, 0.4776, 0.6762], ["O", 0.6297, 0.4686, 0.0609], ["O", 0.4962, 0.1628, 0.2925], ["O", 0.2045, 0.2689, 0.5181], ["Y", 0.7283, 0.2092, 0.7622], ["N", 0.1253, 0.0709, 0.0209], ["Y", 0.4984, 0.9988, 0.8737], ["N", 0.6809, 0.5632, 0.5959], ["Y", 0.6358, 0.7431, 0.6945], ["O", 0.0, 0.2063, 0.3619], ["O", 0.1826, 0.2543, 0.7449], ["O", 0.0212, 0.951, 0.3281], ["O", 0.4094, 0.0518, 0.0617], ["N", 0.9926, 0.5821, 0.6594], ["Y", 0.259, 0.1676, 0.1262], ["Y", 0.2298, 0.375, 0.8896], ["Y", 0.1023, 0.4005, 0.6343], ["Y", 0.5242, 0.56, 0.1981], ["O", 0.7539, 0.2185, 0.3281], ["Hf", 0.5622, 0.0835, 0.1339], ["Y", 0.6941, 0.812, 0.2542], ["O", 0.5527, 0.939, 0.2328], ["O", 0.0083, 0.8472, 0.922], ["Y", 0.3458, 0.2073, 0.6646], ["Y", 0.0152, 0.152, 0.7411], ["O", 0.9197, 0.2621, 0.1429], ["Y", 0.286, 0.4074, 0.4036], ["N", 0.2126, 0.7672, 0.7676]]}, "structure_after_r2scan": {"lattice_angstrom": [[11.63, -0.163, -0.46], [-0.163, 11.367, -0.457], [-0.46, -0.457, 11.4]], "sites_fractional": [["O", 0.2282, 0.026, 0.2535], ["Y", 0.829, 0.9225, 0.9629], ["N", 0.1408, 0.5482, 0.9674], ["O", 0.3738, 0.3257, 0.0462], ["Y", 0.2455, 0.9409, 0.8926], ["Y", 0.0974, 0.9115, 0.1142], ["N", 0.8456, 0.4162, 0.409], ["Y", 0.572, 0.2622, 0.4132], ["O", 0.6815, 0.1736, 0.5662], ["O", 0.4981, 0.6332, 0.7539], ["Y", 0.9861, 0.4558, 0.0182], ["O", 0.9354, 0.0246, 0.1171], ["Y", 0.7274, 0.6439, 0.0082], ["O", 0.5885, 0.7059, 0.1147], ["N", 0.05, 0.7361, 0.4871], ["Hf", 0.9401, 0.6862, 0.2506], ["Y", 0.7416, 0.3423, 0.196], ["Y", 0.8701, 0.0445, 0.2856], ["N", 0.3495, 0.7954, 0.2636], ["Y", 0.4, 0.9806, 0.3384], ["O", 0.7291, 0.7678, 0.8743], ["O", 0.2421, 0.5313, 0.7034], ["Y", 0.8554, 0.2358, 0.5127], ["Hf", 0.9929, 0.1638, 0.0263], ["N", 0.8784, 0.114, 0.8841], ["O", 0.4491, 0.339, 0.5311], ["O", 0.5667, 0.1774, 0.8186], ["O", 0.2403, 0.8105, 0.0283], ["N", 0.9109, 0.3104, 0.6933], ["Y", 0.232, 0.6466, 0.1376], ["Y", 0.4434, 0.8236, 0.0883], ["N", 0.5776, 0.6478, 0.3505], ["Hf", 0.4178, 0.703, 0.3895], ["N", 0.173, 0.2901, 0.2727], ["N", 0.0954, 0.7503, 0.2189], ["N", 0.099, 0.4722, 0.4497], ["O", 0.4194, 0.8415, 0.8928], ["O", 0.7731, 0.8579, 0.6257], ["O", 0.9509, 0.0752, 0.5905], ["Y", 0.9192, 0.8812, 0.5186], ["Y", 0.8314, 0.4896, 0.7274], ["Y", 0.3457, 0.6594, 0.8491], ["Hf", 0.1749, 0.671, 0.6123], ["N", 0.8302, 0.7666, 0.1432], ["O", 0.3885, 0.6096, 0.0321], ["N", 0.8268, 0.6726, 0.3893], ["Y", 0.6558, 0.9725, 0.5485], ["O", 0.496, 0.8775, 0.4729], ["Y", 0.372, 0.8944, 0.6271], ["Y", 0.148, 0.127, 0.3997], ["N", 0.3036, 0.7273, 0.5182], ["O", 0.883, 0.5656, 0.9088], ["O", 0.7717, 0.9428, 0.4008], ["O", 0.6252, 0.2304, 0.0757], ["O", 0.6053, 0.4094, 0.3128], ["O", 0.2886, 0.01, 0.4967], ["O", 0.6747, 0.3947, 0.8047], ["Y", 0.5404, 0.3329, 0.9449], ["Hf", 0.7016, 0.5465, 0.4261], ["O", 0.4072, 0.3704, 0.8005], ["O", 0.3442, 0.0428, 0.7655], ["O", 0.0661, 0.301, 0.949], ["Hf", 0.9573, 0.574, 0.4881], ["O", 0.6567, 0.988, 0.0278], ["O", 0.5587, 0.9193, 0.7033], ["Y", 0.1715, 0.834, 0.3857], ["O", 0.3466, 0.5474, 0.2927], ["Hf", 0.0138, 0.3627, 0.3051], ["Y", 0.0477, 0.6837, 0.8603], ["O", 0.965, 0.5138, 0.2057], ["Y", 0.5304, 0.4601, 0.6826], ["O", 0.655, 0.4687, 0.0732], ["O", 0.46, 0.1589, 0.2827], ["O", 0.2175, 0.27, 0.5317], ["Y", 0.7388, 0.2142, 0.7721], ["N", 0.1488, 0.0793, 0.0074], ["Y", 0.5219, 0.0066, 0.8762], ["N", 0.6844, 0.5541, 0.6031], ["Y", 0.6469, 0.7426, 0.7045], ["O", 0.9717, 0.2025, 0.3699], ["O", 0.184, 0.264, 0.757], ["O", 0.0225, 0.9626, 0.3715], ["O", 0.4251, 0.042, 0.0544], ["N", 0.9955, 0.5757, 0.6657], ["Y", 0.2889, 0.1748, 0.1372], ["Y", 0.244, 0.3842, 0.9165], ["Y", 0.1075, 0.3994, 0.64], ["Y", 0.5077, 0.5384, 0.1776], ["O", 0.7109, 0.1675, 0.2898], ["Hf", 0.581, 0.0866, 0.1548], ["Y", 0.6849, 0.7883, 0.2781], ["O", 0.5581, 0.935, 0.2373], ["O", 0.9987, 0.8479, 0.9407], ["Y", 0.3407, 0.2156, 0.6757], ["Y", 0.0168, 0.1609, 0.7598], ["O", 0.919, 0.2917, 0.1396], ["Y", 0.2774, 0.4073, 0.408], ["N", 0.199, 0.7831, 0.7559]]}, "run_times": ["r²SCAN and HSE06 on the channel's crystal in our DFT code (4 atoms): 11 s on 16 vCPUs (Intel Xeon).", "melt, quench and vibrations of the glass with PET-MAD, 6 runs (98 atoms): 739 to 2,068 s each on 4 vCPUs (AMD EPYC, Intel Xeon).", "r²SCAN relaxation of the glass in our DFT code, 6 runs (98 atoms): 296 to 1,064 s each on 16 vCPUs (AMD EPYC, Intel Xeon).", "levels of the glass in our DFT code, once with HSE06 and twice with dielectric-dependent PBE0, 6 runs (98 atoms): 230 to 785 s each on 16 vCPUs (AMD EPYC, Intel Xeon).", "melt and quench of the insulator on the channel with PET-MAD, 10 runs (283 atoms): 484 to 1,239 s each on 16 vCPUs (AMD EPYC, Intel Xeon).", "r²SCAN relaxation of the stack in our DFT code, 10 runs (373 atoms): 462 to 1,413 s each on 16 vCPUs (Intel Xeon)."]}